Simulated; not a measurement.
{"formula": "LiMnAlO4", "space_group": "Imma", "property": "refractive index and optical absorption", "method": {"name": "r²SCAN+U by independent particles, moved to HSE06's gap, without excitons, local fields, phonons or spin–orbit coupling", "program": "dft", "known_error": "We have no test on magnets, and in our tests on 54 other crystals with direct gaps over 1.2 eV, it missed the refractive index measured below the gap by 3% on average."}, "notes": ["In a magnet one shift for all transitions is crude, and those within an ion's own shell, which colour many such crystals, are missing.", "The onsets share the error of HSE06's gap. In our tests on 44 magnetic insulators of 3d metals, HSE06 missed the measured gap, mostly an edge of absorption, by 0.7 eV on average, and was usually too wide.", "The remaining notes are on the crystal's structure and ground state.", "In our tests on oxides, the gap in r²SCAN with a U missed measured ones by 0.5 eV on average, and was about as often too wide as too narrow.", "r²SCAN+U can choose the wrong magnetic order, or give one to a crystal that really has none."], "caution": "The crystal's structure or ground state is in some doubt; see the notes after the results.", "structure": {"cell": {"a": 5.648, "b": 5.715, "c": 8.053}, "sites": [["Li", "4e", 0, 0.25, 0.6355], ["Mn", "4a", 0, 0, 0], ["Al", "4c", 0.25, 0.25, 0.25], ["O", "8h", 0, 0.0292, 0.2353], ["O", "8i", 0.2253, 0.25, 0.0117]], "relaxed_in": "r²SCAN+U (U = 1.7 eV on Mn)", "starting_structure": "a guess, made by putting other elements into another crystal's structure, and relaxing or resizing it with learned potentials"}, "values": {"refractive_index_at_long_wavelengths": 2.06, "electronic_permittivity": 4.26, "refractive_index_at_589_nm": 2.14, "refractive_index_at_589_nm_by_polarisation": {"along a": 2.03, "along b": 2.22, "along c": 2.16}, "birefringence_at_long_wavelengths": 0.167, "birefringence_at_589_nm": 0.193, "abbe_number": 19, "onset_of_direct_absorption_at_1_per_μm_eV": 4.21, "onset_above_band_gap_eV": 0.27, "onset_of_direct_absorption_at_10_per_μm_eV": 4.43, "direct_absorption_at_589_nm_per_μm": 0, "efficiency_of_an_ideal_solar_cell_0.5_μm_thick_by_direct_absorption_percent": 0.0}, "ground_state": {"method": "r²SCAN+U", "program": "dft", "energy_above_hull_meV_per_atom": 0, "magnetic_order": "antiferromagnetic"}, "notes_on_the_results": {"notes": ["Every transition is moved up by 1.23 eV, which makes the least direct gap 4.13 eV, as in HSE06. The band gap in HSE06 is 3.93 eV, and without phonons nothing is absorbed between the two.", "The transition across r²SCAN+U's least direct gap is forbidden or nearly so: its Kane energy 2|p|²/m is under 0.01 eV. The first transition at that point whose mean Kane energy is 1 eV or more lies 0.89 eV higher.", "Some polarisation reaches 1 per μm at 4.18 eV, and at 4.31 eV all of them do, a spread of 0.13 eV. By axis, it is first reached at 4.18 eV along a, 4.30 eV along b and 4.31 eV along c.", "Up to 11 eV, the mean ε₂, smoothed by 0.1 eV, has peaks of 6.9 at 5.6 eV and 5.5 at 6.6 eV.", "The remaining notes are on the crystal's structure and ground state.", "Learned potentials relaxed some other structures of this formula and put them higher, and DFT didn't calculate them, so one may still be lower."]}, "run_times": {"this_property": ["HSE06 single point with band energies (28 atoms, 36 k-points, bands at 9 k-points, spin-polarised): 38 s on 16 vCPUs (AMD EPYC).", "r²SCAN+U single point with independent-particle optics (28 atoms, 150 k-points, 75-point k-mesh for the optics, 176 bands, k·p interpolation between the k-points, spin-polarised): 46 s on 16 vCPUs (AMD EPYC).", "r²SCAN+U single point with independent-particle optics (28 atoms, 150 k-points, 1 k-point for the optics, 59 empty bands, spin-polarised): 41 s on 16 vCPUs (AMD EPYC).", "Together these used 33 vCPU-minutes."]}}